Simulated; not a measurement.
{"formula": "La3PbC", "space_group": "Pm-3m", "property": "relaxed structure and formation energy", "method": {"name": "r²SCAN", "program": "dft", "known_error": "On alloys and other crystals with few anions or none in our tests, it missed measured formation enthalpies by 0.05 eV per atom and volumes by 1.5% on average. Its competing phases and elements may have used one too. Put on one zero, their energies agreed within 0.13 meV per atom in nine of ten, but about one magnetic run in fifty ended in another state."}, "notes": ["A learned potential took the relaxation's first steps, and DFT finished it. No distortion of lower symmetry was looked for, except any that an order of spins or orbitals brings, so the crystal may be unstable against one.", "The hull is built from a list of measured and predicted phases of these elements, in the same method. Most of those were relaxed by a learned potential and then loosely by DFT, which in a few left the potential's cell as it was.", "Without spin–orbit coupling, which lowers free atoms of Tl, Pb, Bi and Po, the cohesive energy is too high.", "The states at the Fermi level are averaged over about 0.1 eV.", "The formation energy is relative to double hcp La, fcc Pb and graphite.", "Our list of phases has no other structure of this formula, so none was compared."], "values": {"formation_energy_eV_per_atom": -0.581, "energy_above_hull_meV_per_atom": 0, "cohesive_energy_eV_per_atom": 5.03, "band_gap_eV": 0.0, "states_at_fermi_level_per_eV_per_atom": 0.49, "unenhanced_sommerfeld_coefficient_mJ_per_K2_per_mol_of_atoms": 1.16, "density_g_per_cm3": 7.34, "volume_Å3_per_atom": 28.77, "magnetic_order": "none", "formation_energy_with_spin_orbit_eV_per_atom": -0.588, "band_gap_with_spin_orbit_eV": 0.0, "states_at_fermi_level_with_spin_orbit_per_eV_per_atom": 0.48, "dimensions_of_bonding": 3, "is_polar": false, "nearest_neighbours_Å": {"La–C": 2.62, "La–Pb": 3.7}, "neighbours": {"La": "2 C at 2.62 Å (180° apart), 8 La at 3.70 Å and 4 Pb at 3.70 Å", "Pb": "12 La at 3.70 Å [cuboctahedron]", "C": "6 La at 2.62 Å [CLa₆ octahedron]"}, "lowest_mixture_of_other_formulas": [{"formula": "La9Pb3C2", "space_group": "P-3m1", "share_of_atoms": 0.676, "formation_energy_eV_per_atom": -0.56, "structure_is_from": "Alexandria"}, {"formula": "La5Pb2C2", "space_group": "Pbam", "share_of_atoms": 0.248, "formation_energy_eV_per_atom": -0.593, "structure_is_by_analogy": true}, {"formula": "La4C7", "space_group": "P2_1/c", "share_of_atoms": 0.076, "formation_energy_eV_per_atom": -0.325, "structure_is_by_analogy": true}], "energy_above_that_mixture_meV_per_atom": -31}, "structure": {"cell": {"a": 5.24}, "sites": [["La", "3c", 0, 0.5, 0.5], ["Pb", "1a", 0, 0, 0], ["C", "1b", 0.5, 0.5, 0.5]], "relaxed_in": "r²SCAN", "before_relaxation": {"source": "a calculated one from the Materials Project", "space_group": "Pm-3m", "cell": {"a": 5.239}, "sites": [["La", "3c", 0, 0.5, 0.5], ["Pb", "1a", 0, 0, 0], ["C", "1b", 0.5, 0.5, 0.5]]}}, "notes_on_the_results": {"notes": ["The values with spin–orbit coupling rest on a further run, with no atom moved. All the others leave it out. The coupling's change in the states at the Fermi level is only rough, above all near a band's edge, since its tetrahedra aren't corrected for the bands' curvature.", "The relaxed crystal is itself among the listed phases, one from the Materials Project, and the Materials Project or the COD lists a sample in its space group.", "No lower state came from starting with parallel spins."]}, "run_times": {"relaxation_and_ground_state": ["r²SCAN single point, 5 runs (5 atoms): from 6 s (256 k-points, light settings) to 10 s (256 k-points, spin-polarised, light settings) on 4 vCPUs (AMD EPYC), summing to 41 s.", "r²SCAN relaxation (5 atoms, 256 k-points, 4 steps): 7 s on 4 vCPUs (AMD EPYC).", "r²SCAN single point with band energies (5 atoms, 500 k-points, bands at 78 k-points): 8 s on 4 vCPUs (AMD EPYC).", "r²SCAN single point with density of states (5 atoms, 128 k-points, 1,024-point k-mesh for the density of states): 9 s on 4 vCPUs (AMD EPYC).", "r²SCAN+SOC single point with density of states (5 atoms, 128 k-points, 1,024-point k-mesh for the density of states): 9 s on 16 vCPUs (AMD EPYC).", "Together these used 6.7 vCPU-minutes."]}}